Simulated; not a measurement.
{"formula": "CsInSnI4", "space_group": "I4mm", "property": "spin–orbit splittings at the band edges", "method": {"name": "r²SCAN with spin–orbit coupling", "program": "dft", "known_error": "In our tests on 11 semiconductors with no atom heavier than tellurium, r²SCAN's split-off energies were typically 5% under the measured ones (in Carrier and Wei, arXiv:cond-mat/0403409), while its gaps are usually too narrow, and its spin splittings have had only one test against measurement (Sakano et al., arXiv:1205.3005)."}, "notes": ["The bands, and so the gap, were made self-consistent with spin–orbit coupling, with no atom moved.", "Coordinates of k are in the reciprocal axes of the conventional cell.", "The remaining notes are on the crystal's structure and ground state.", "With spin–orbit coupling a gap in r²SCAN+rVV10 is usually too narrow, so it needn't be nearer the real one than the gap without."], "caution": "The crystal's structure or ground state is in some doubt; see the notes after the results.", "values": {"r²SCAN_gap_without_the_coupling_eV": 1.0, "r²SCAN_gap_with_the_coupling_eV": 0.8, "valence_top_at": "near k = (0.5, 0.49, 0.47)", "conduction_bottom_at": "near k = (0.5, 0.49, 0.03)", "valence_spin_splitting_meV": 11, "conduction_spin_splitting_meV": 10, "conduction_spin_splitting_coefficient_α_eV_Å": 0.75}, "structure": {"cell": {"a": 6.094, "c": 18.136}, "sites": [["Cs", "2a", 0, 0, 0], ["In", "2a", 0, 0, 0.2756], ["Sn", "2a", 0, 0, 0.6358], ["I", "2a", 0, 0, 0.4481], ["I", "2a", 0, 0, 0.7993], ["I", "4b", 0, 0.5, 0.1368]], "relaxed_in": "r²SCAN+rVV10", "starting_structure": "a calculated one from the Alexandria database"}, "ground_state": {"method": "r²SCAN+rVV10", "program": "dft", "energy_above_hull_meV_per_atom": 99, "magnetic_order": "none"}, "notes_on_the_results": {"notes": ["Without the coupling, neither edge is a threefold level that lies clear of the other bands, so no split-off energy is given.", "Spins at the valence edge: the band's two branches lie 11 meV apart. The edge lies 0.161 Å⁻¹ from the zone-boundary point k = (0.5, 0.5, 0), where time reversal makes them meet, and 13 meV higher than the band there. That is more than the splitting, so the edge has been moved by something else, and no linear coefficient describes it. Close to that point the band's branches part by 2αk, with α of 0.91 eV Å along [1 1 0], 0.57 along [1 −1 0], and next to nothing at right angles to both, which doesn't count as the edge's.", "Spins at the conduction edge: the band's two branches lie 9.5 meV apart. The edge lies 0.013 Å⁻¹ from the zone-boundary point k = (0.5, 0.5, 0), where time reversal makes them meet, and 2.5 meV lower than the band there. Near that point they part by 2αk, with a linear coefficient α of 0.75 eV Å along [1 1 0], 0.65 along [1 −1 0], and next to nothing at right angles to both. The edge's offset is partly in a direction with less splitting, and parts the levels only as 0.006 Å⁻¹ would at the largest α. The spins turn the opposite way to k as k goes round the point, in Dresselhaus's pattern. Their component along any one axis makes up at most 63% of their squared length, with each direction of k weighted by its splitting squared. The points that are equivalent to it, or nearly, have other axes, and over them all the share is 50%. Rashba's pattern makes up 2% of the spins' squared length, with the same weights.", "The remaining notes are on the crystal's structure and ground state.", "At its size, the gap in r²SCAN+rVV10 is typically 20 to 40% too narrow, by our tests, and can be under half the real one."]}, "run_times": {"this_property": ["r²SCAN single point, 2 runs (7 atoms): 15 s (32 k-points) and 30 s (147 k-points) on 4 vCPUs (Intel Xeon).", "r²SCAN single point with band energies, 4 runs (7 atoms, 32 k-points): from 17 s (bands at 5 k-points) to 39 s (bands at 40 k-points) on 4 vCPUs (Intel Xeon), summing to 1.7 min.", "r²SCAN+SOC single point with band energies (7 atoms, 32 k-points, with a search for the band edges over many further k-points): 41 s on 16 vCPUs (Intel Xeon).", "Together these used 21 vCPU-minutes."]}}